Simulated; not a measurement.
{"formula": "Zr4Fe2Ga5", "space_group": "P2/m", "property": "Bader charges", "method": {"name": "r²SCAN, with Bader's analysis of the density", "program": "our DFT code", "known_error": "In our tests on over 100 crystals, our DFT code's and VASP's mean charges of an element differed by 0.01 e in the median, and by about 0.3 e at most, in perchlorates, where our DFT code's match a calculation with all the electrons."}, "notes": ["Sites are numbered by element in the order of the structure's list, and are given only where an element's atoms differ by 0.05 e or more.", "A Bader charge is not an oxidation state: in a salt it's usually smaller, and in an alloy it also counts how the atoms share the space.", "Our own script averages the atoms' charges, and gives any maximum of the density on a bond between two like atoms of a non-metal or metalloid to those atoms.", "Electrons between the atoms, as in an electride, count as an atom's unless the density has a maximum there.", "The remaining notes are on the crystal's structure and ground state.", "r²SCAN puts the magnetic metals Cr, Fe and Co too low in energy beside many of their compounds, so one that has been made can seem unstable, most of all where that element is among its competing phases.", "r²SCAN can give a metal moments that are too large, or that the real one lacks, and can choose the wrong order."], "caution": "The crystal's structure or ground state is in some doubt; see the notes after the results.", "values": {"mean_charges_e": {"Zr": 1.33, "Fe": -0.95, "Ga": -0.68}, "charges_of_unlike_sites_e": {"Zr1": 1.37, "Zr2": 1.29, "Ga1": -0.59, "Ga2": -0.7, "Ga3": -0.72}, "mean_basin_volumes_Å3": {"Zr": 15.2, "Fe": 16.0, "Ga": 20.1}}, "structure": {"cell": {"a": 6.879, "b": 3.263, "c": 8.652, "beta": 95.02}, "sites": [["Zr", "2m", 0.2496, 0, 0.5568], ["Zr", "2m", 0.3299, 0, 0.1313], ["Fe", "2n", 0.4354, 0.5, 0.3727], ["Ga", "1b", 0, 0.5, 0], ["Ga", "2n", 0.057, 0.5, 0.3057], ["Ga", "2n", 0.3206, 0.5, 0.8434]], "relaxed_in": "r²SCAN", "starting_structure": "a calculated one from the Open Quantum Materials Database"}, "ground_state": {"method": "r²SCAN", "program": "our DFT code", "energy_above_hull_meV_per_atom": 175, "magnetic_order": "ferromagnetic", "kind_of_order_is_decided_in_this_method": false}, "notes_on_the_results": {"notes": ["The remaining notes are on the crystal's structure and ground state.", "The magnetic order is undecided, since the lowest states are too close to rank with confidence."]}, "run_times": {"this_property": ["Our DFT code, r²SCAN single point with Bader charges (11 atoms, 448 k-points, spin-polarised): 2.2 min on 16 vCPUs (Intel Xeon)."]}}